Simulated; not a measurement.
{"formula": "RbAuI2Br2", "space_group": "P2_1/c", "property": "orbital make-up of the electronic states", "method": {"name": "r²SCAN+rVV10, with Löwdin's projections of the states", "program": "our DFT code", "known_error": "In our tests on 61 crystals, our DFT code and VASP agreed within 0.05 eV on a centre and 1 point on a share nine times in ten, but another choice of orbitals often changes a share by 10 to 60% of itself, and typically moves a centre by 0.1 eV, or by 0.3 for an early metal's d and 0.7 for a metal's p."}, "notes": ["Our DFT code projects the states on free atoms' orbitals, made orthogonal by Löwdin's method, and our own script averages over energy, so counts and shares are approximate.", "A shell's centre is the mean energy of the middle 80% of its filled states, over all its element's atoms, and its marks are the means around their 10% and 90% points. Its count includes its share of the bonds, so a formally empty shell has one too.", "Energies are from the valence-band top, and states are counted down to −12 eV, or −17 for Rb 4p, I 5p and Br 4p. A shell may have gaps between its marks, so its centre is a mean and needn't be a level. Weight in a distant band can pull a mark far out, and the centre too.", "The shares of the highest filled and the lowest empty state are means over any states that are degenerate with them. Those within 0.3 eV can differ, since a flatter band nearby can outweigh that state.", "The rest of the states lies in shells that aren't named, such as most elements' outer s, or in no orbital, as between the atoms. Most metals' empty p shells aren't projected on, so their neighbours' counts and shares take in part of that weight.", "These states are calculated without spin–orbit coupling, which would split Au 5d, Br 4p, I 5p and Rb 4p.", "The remaining notes are on the crystal's structure and ground state.", "In our tests on compounds of Rh, Ir, Pd, Pt or Au with oxygen or a halogen, the gap in r²SCAN+rVV10 was typically 30 to 50% narrower than HSE06's, which may itself be too wide.", "With spin–orbit coupling a gap in r²SCAN+rVV10 is usually too narrow, so it needn't be nearer the real one than the gap without."], "structure": {"cell": {"a": 7.464, "b": 6.369, "c": 10.419, "beta": 120.15}, "sites": [["Rb", "2a", 0, 0, 0], ["Au", "2d", 0.5, 0, 0.5], ["I", "4e", 0.4521, 0.1776, 0.8228], ["Br", "4e", 0.1208, 0.5328, 0.8769]], "relaxed_in": "r²SCAN+rVV10", "starting_structure": "a calculated one, made by putting other elements into a structure from the Materials Project or the Crystallography Open Database and relaxing it with the learned potential PET-OMat"}, "values": {"filled_shells": {"Rb 4p": {"electrons_per_atom": 6.0, "centre_eV": -9.78, "lower_mark_eV": -9.8, "upper_mark_eV": -9.7}, "Au 5d": {"electrons_per_atom": 9.3, "centre_eV": -4.03, "lower_mark_eV": -5.3, "upper_mark_eV": -1.9}, "I 5p": {"electrons_per_atom": 5.3, "centre_eV": -1.43, "lower_mark_eV": -4.1, "upper_mark_eV": -0.3}, "Br 4p": {"electrons_per_atom": 5.4, "centre_eV": -1.98, "lower_mark_eV": -4.5, "upper_mark_eV": -0.7}}, "shares_within_0.3_eV_of_the_valence_band_top_percent": {"I 5p": 85, "Br 4p": 9, "Au 5d": 4, "the rest": 2}, "shares_within_0.3_eV_of_the_conduction_band_bottom_percent": {"I 5p": 43, "Br 4p": 31, "Au 5d": 23, "the rest": 3}, "shares_of_the_highest_filled_state_percent": {"I 5p": 89, "Br 4p": 5, "Au 5d": 5, "the rest": 2}, "shares_of_the_lowest_empty_state_percent": {"Br 4p": 36, "I 5p": 36, "Au 5d": 25, "the rest": 3}}, "ground_state": {"method": "r²SCAN+rVV10", "program": "our DFT code", "energy_above_hull_meV_per_atom": 0, "magnetic_order": "none"}, "notes_on_the_results": {"notes": ["The highest energy at which Rb 4p holds most of the states is −9.73 eV, and the next band begins 4.15 eV above that."]}, "run_times": {"this_property": ["Our DFT code, r²SCAN+rVV10 single point with density of states (12 atoms, 48 k-points, 432-point k-mesh for the density of states): 59 s on 16 vCPUs (Intel Xeon)."]}}